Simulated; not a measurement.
{"property": "how strain changes a point defect's energies", "host": "fluorite-type CoSi2", "formula": "CoSi2", "defect": "Zr on a site of Co", "symbol": "Zr_Co", "method": "Plane-wave PAW DFT, in a supercell of 96 sites with 6×6×6 k-points, Methfessel–Paxton smearing of 0.2 eV and the defect's own symmetry, at 0 K and without vibrations, dispersion or spin–orbit coupling. It started on that site and was rattled and relaxed, and no other site was searched. PBEsol relaxed the atoms to 0.005 eV/Å without strain, and to 0.01 at each strain of the series. r²SCAN and RPBE each moved the atoms again, without strain. Each method has its own lattice and elastic constants, and its cutoff's middle is 390 eV in PBEsol, 570 eV in r²SCAN and 390 eV in RPBE. Each relaxed cell was searched for lower electronic states of that symmetry. A strained one starts from the unstrained structure and magnetic order, so another form may come lower under strain. Dipoles come from the stress less the perfect supercell's, averaged over the defect's own symmetry.", "known_error": "On about 4×4×4 k-points the main method (PBEsol, or RPBE in Fe, Co and Ni) missed 63 measured volumes of solutes and vacancies in elemental metals by just over 25% of their mean size on average, with every clear sign right, which narrowly fails a mark that was set beforehand. It was worst in iron and for both vacancies that were checked, whose contractions came out about twice the measured ones. No compound was checked. The series' departures from straight lines depend on the k-mesh, and are unsure.", "definitions": "Strain and stress are positive in tension. The conventional cell's a lies along x and its b in the plane of x and y, and tensors are listed as xx, yy, zz, yz, xz and xy. The elastic dipole is minus the formation energy's slope in the strain, with the atoms' chemical potentials fixed. The relaxation volume is that energy's slope in the pressure, where 1 Å³ is 6.24 meV/GPa. It's the crystal's change of volume at a fixed number of sites. An atom's listed neighbours are only its nearest, and may leave out bonds that are over about a tenth longer. Under biaxial strain the crystal is a film on the named plane with a free face, and under uniaxial stress a bar along the named direction with free sides, both by linear elasticity. Slopes are for the printed orientation under each equivalent plane or direction. The series takes at each sign the one that lowers the energy most, as if the defect could turn.", "notes": [], "host_crystal": {"space_group": "Fm-3m", "a_b_c_Å": {"PBEsol": [5.312, 5.312, 5.312], "r²SCAN": [5.315, 5.315, 5.315], "RPBE": [5.391, 5.391, 5.391]}, "volume_per_atom_Å3": {"PBEsol": 12.49, "r²SCAN": 12.51, "RPBE": 13.05}, "bulk_modulus_GPa": {"PBEsol": 194, "r²SCAN": 197, "RPBE": 171}, "elastic_constants_in_PBEsol_GPa": {"C11": 263, "C12": 160, "C44": 96}}, "structure_in_PBEsol": {"point_group_within_0.04_Å": "4mm", "in_words": "One Zr has 4 Si at 2.45 Å, and lies 1.02 Å from a site of Co, which in the perfect crystal has 8 neighbours at a mean 2.30 Å. The host's other largest moves are Si by 0.55 Å, Si by 0.55 Å, Si by 0.55 Å and Si by 0.55 Å.", "nearest_atoms_Å": ["Zr 0.00 0.00 0.00", "Si -1.70 -1.70 -0.47", "Si 1.70 1.70 -0.47", "Si -1.70 1.70 -0.47", "Si 1.70 -1.70 -0.47"]}, "Bader_charges_and_volumes_in_PBEsol": "Zr +1.01 e and 13.9 Å³; the perfect host's Co -1.17 e and 13.5 Å³; the perfect host's Si +0.58 e and 12.0 Å³", "elastic_dipole_eV": {"PBEsol": [26.6, 26.6, 6.1, 0.0, 0.0, 0.0], "r²SCAN": [27.7, 27.7, 9.5, 0.0, 0.0, 0.0], "RPBE": [25.1, 25.1, 6.3, 0.0, 0.0, 0.0]}, "relaxation_volume_Å3": {"PBEsol": 16.3, "r²SCAN": 17.6, "RPBE": 17.6}, "slopes_of_the_formation_energy": {"meV_per_%_of_biaxial_strain": {"(0 0 1)": {"PBEsol": -458, "r²SCAN": -441, "RPBE": -423}, "(0 1 0), (1 0 0)": {"PBEsol": -2, "r²SCAN": -38, "RPBE": 0}}, "meV_per_%_of_strain_under_uniaxial_stress": {"[1 0 0], [0 1 0]": {"PBEsol": -142, "r²SCAN": -138, "RPBE": -130}, "[0 0 1]": {"PBEsol": 141, "r²SCAN": 114, "RPBE": 130}}}, "agreement_of_the_methods": "Each of the defect's volumes and slopes has 3 methods. Of the 5 that aren't close to zero, they differ on the sign of 1 (the biaxial slope for the defect on (0 1 0)), and their range is a median 8% of the largest size.", "series_in_PBEsol": {"hydrostatic_pressure": {"volume_change_%": [-1.5, 0.0, 1.5], "pressure_GPa": [3.02, 0.0, -2.81], "defect": {"change_in_formation_energy_meV": [299, 0, -295], "mean_distance_from_Zr_to_its_4_nearest_Si_Å": [2.432, 2.447, 2.463]}}, "biaxial_strain_on_(0 0 1)_unless_another_is_named": {"strain_%": [-2.0, -1.0, 0.0, 1.0, 2.0], "stress_GPa": [-4.57, -2.27, 0.0, 2.28, 4.63], "volume_change_per_unit_strain": 0.78, "defect": {"plane": ["(0 1 0)", "(0 1 0)", null, "(0 0 1)", "(0 0 1)"], "change_in_formation_energy_meV": [-2, -1, 0, -464, -931], "mean_distance_from_Zr_to_its_4_nearest_Si_Å": [2.434, 2.438, 2.447, 2.452, 2.462]}}, "uniaxial_stress_along_[1 0 0]_unless_another_is_named": {"strain_%": [-1.0, 0.0, 1.0], "stress_GPa": [-1.47, 0.0, 1.36], "volume_change_per_unit_strain": 0.24, "defect": {"direction": ["[0 0 1]", null, "[1 0 0]"], "change_in_formation_energy_meV": [-150, 0, -141], "mean_distance_from_Zr_to_its_4_nearest_Si_Å": [2.443, 2.447, 2.448]}}}, "run_times": ["PBEsol relaxation, in the DFT code (96 atoms): 76 s on 16 vCPUs (Intel Xeon).", "PBEsol relaxation and search for lower states of the perfect supercell, in the DFT code (96 atoms): 55 s on 16 vCPUs (AMD EPYC).", "PBEsol relaxation and search for lower states, in the DFT code (96 atoms): 503 s on 16 vCPUs (AMD EPYC).", "PBEsol relaxations and searches for lower states under strain of the perfect supercell, in the DFT code, 5 runs (96 atoms): 101 to 382 s each on 16 vCPUs (AMD EPYC).", "PBEsol relaxations and searches for lower states under strain, in the DFT code, 3 runs (96 atoms): 561 to 2,615 s each on 16 vCPUs (AMD EPYC, Intel Xeon).", "r²SCAN relaxation and search for lower states of the perfect supercell, in the DFT code (96 atoms): 144 s on 16 vCPUs (AMD EPYC).", "r²SCAN relaxation and search for lower states, in the DFT code (96 atoms): 792 s on 16 vCPUs (AMD EPYC).", "RPBE relaxation and search for lower states of the perfect supercell, in the DFT code (96 atoms): 84 s on 16 vCPUs (AMD EPYC).", "RPBE relaxation and search for lower states, in the DFT code (96 atoms): 560 s on 16 vCPUs (Intel Xeon)."]}